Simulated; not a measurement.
{"formula": "BiInSeS2", "space_group": "P2_1/m", "property": "Seebeck coefficient against doping and temperature", "of": {"carriers": "electrons"}, "method": {"name": "Boltzmann equation at a constant relaxation time, on r²SCAN's bands with spin–orbit coupling and without rVV10", "program": "The DFT code and BoltzTraP2 26.3.1", "known_error": "In our only tests with gaps over 1 eV in r²SCAN, on three oxides and TiCoSb, whose gaps reach 2.2 eV, it fell short of all 14 measured coefficients, typically by a third. Our checks add no k-points between the lines that a note describes, so a value can occasionally be off by several times what they show, above all where many bands cross near an edge, as in a supercell."}, "notes": ["Each mass is that of one parabolic band with as many electrons and the same conductivity or Seebeck coefficient. Those are of the electrons alone, and count the undoped crystal's own among them.", "While one sign of carrier conducts, the coefficient depends on how the relaxation time changes with energy, and not on its length. The second set of values has scattering in proportion to the density of states, which in doped crystals missed measurements by more, nearly always falling short, and sometimes had the wrong sign.", "The highest power factor is sought among the dopings of 10¹⁷ to 10²¹ per cm³ that give the coefficient the carriers' own sign, and leave the Fermi level within 0.5 eV of the gap.", "Doping only moves the Fermi level in the static crystal's bands, which is crude at 10²¹ per cm³. Phonon drag and polarons are left out, and whether the crystal can be so doped or so heated isn't calculated.", "The remaining notes are on the crystal's structure and ground state.", "Without spin–orbit coupling, the gap in r²SCAN+rVV10 of a compound of Pb, Bi or Po can be far wider than the real one, as it is in PbTe and Bi₂Te₃.", "With spin–orbit coupling a gap in r²SCAN+rVV10 is usually too narrow, so it needn't be nearer the real one than the gap without."], "caution": "Some of these results are doubtful; see the notes after them.", "values": {"net_doping_per_cm3": [1e+18, 1e+19, 1e+20, 1e+21], "seebeck_coefficient_microvolt_per_K": {"300 K": [-418, -228, -89, -13], "600 K": [-528, -332, -159, -38], "900 K": [-526, -396, -210, -69]}, "seebeck_coefficient_with_scattering_by_density_of_states_microvolt_per_K": {"300 K": [-359, -169, -27, 14], "600 K": [-449, -254, -78, 12], "900 K": [-498, -313, -127, -3]}, "seebeck_coefficient_by_axis_microvolt_per_K": {"best conducting": {"300 K": [-419, -229, -91, -17], "600 K": [-532, -337, -164, -38], "900 K": [-554, -400, -214, -60]}, "second": {"300 K": [-435, -244, -95, 11], "600 K": [-533, -337, -154, -41], "900 K": [-462, -394, -207, -100]}, "third": {"300 K": [-396, -204, -58, 17], "600 K": [-489, -293, -119, -38], "900 K": [-424, -359, -178, -105]}}, "conductivity_over_relaxation_time_1e18_per_ohm_m_s": {"300 K": [0.064, 0.62, 5.0, 20], "600 K": [0.049, 0.49, 4.2, 19], "900 K": [0.042, 0.37, 3.3, 18]}, "conductivity_over_relaxation_time_by_axis_1e18_per_ohm_m_s": {"best conducting": {"300 K": [0.14, 1.3, 11, 52], "600 K": [0.11, 1.1, 9.3, 47], "900 K": [0.094, 0.83, 7.5, 42]}, "second": {"300 K": [0.029, 0.29, 2.7, 7.1], "600 K": [0.025, 0.25, 2.2, 7.7], "900 K": [0.023, 0.19, 1.7, 8.3]}, "third": {"300 K": [0.024, 0.23, 1.3, 2.3], "600 K": [0.015, 0.14, 0.99, 2.5], "900 K": [0.011, 0.089, 0.72, 2.8]}}, "undoped_seebeck_coefficient_microvolt_per_K": {"600 K": -386, "900 K": -204}, "undoped_seebeck_coefficient_with_scattering_by_density_of_states_microvolt_per_K": {"600 K": -863, "900 K": -558}, "undoped_seebeck_coefficient_by_axis_microvolt_per_K": {"best conducting": {"600 K": -595, "900 K": -362}, "second": {"600 K": 38, "900 K": 86}, "third": {"600 K": -64, "900 K": 114}}, "undoped_conductivity_over_relaxation_time_1e18_per_ohm_m_s": {"600 K": 0.00034, "900 K": 0.017}, "undoped_conductivity_over_relaxation_time_by_axis_1e18_per_ohm_m_s": {"best conducting": {"600 K": 0.00066, "900 K": 0.034}, "second": {"600 K": 0.00023, "900 K": 0.012}, "third": {"600 K": 0.00012, "900 K": 0.0059}}, "undoped_carriers_of_each_sign_per_cm3": {"600 K": 4900000000000000.0, "900 K": 3.2e+17}, "fermi_level_above_the_conduction_band_bottom_eV": {"300 K": [-0.06, 0.01, 0.11, 0.33], "600 K": [-0.19, -0.07, 0.08, 0.32], "900 K": [-0.34, -0.17, 0.02, 0.3]}, "conductivity_mass_in_electron_masses": {"300 K": [0.44, 0.45, 0.56, 1.4], "600 K": [0.57, 0.58, 0.68, 1.5], "900 K": [0.76, 0.77, 0.85, 1.6]}, "seebeck_mass_in_electron_masses": {"300 K": [0.56, 0.57, 0.68, 0.42], "600 K": [0.65, 0.66, 0.72, 0.64], "900 K": [0.72, 0.73, 0.75, 0.79]}, "highest_power_factor_over_relaxation_time_1e10_W_per_m_K2_s": {"300 K": 4.1, "600 K": 11, "900 K": 15}, "doping_at_that_power_factor_per_cm3": {"300 K": 5e+19, "600 K": 1e+20, "900 K": 2e+20}, "seebeck_coefficient_at_that_power_factor_microvolt_per_K": {"300 K": -118, "600 K": -149, "900 K": -166}, "gap_of_these_bands_eV": 1.08}, "structure": {"cell": {"a": 6.609, "b": 3.978, "c": 9.954, "beta": 92.11}, "sites": [["Bi", "2e", 0.1137, 0.25, 0.3564], ["In", "2e", 0.7354, 0.25, 0.9876], ["Se", "2e", 0.0738, 0.25, 0.8434], ["S", "2e", 0.4312, 0.25, 0.145], ["S", "2e", 0.7561, 0.25, 0.4747]], "relaxed_in": "r²SCAN+rVV10", "starting_structure": "a calculated one, made by putting other elements into a structure from the Materials Project or the Crystallography Open Database and relaxing it with the learned potential PET-OMat"}, "ground_state": {"method": "r²SCAN+rVV10", "program": "dft", "energy_above_hull_meV_per_atom": 46, "magnetic_order": "none"}, "notes_on_the_results": {"notes": ["The undoped crystal's own electrons and holes change the coefficient by 10 μV/K or more up to 10¹⁸ per cm³ at 900 K, and the second set's often at heavier doping and lower temperature too. Those values hang on the gap, and on giving electrons and holes the same relaxation time. r²SCAN usually makes a gap too narrow. HSE06 gives these bands a gap of 1.35 eV.", "The bands have a gap of 1.08 eV, against a gap of 1.45 eV without spin–orbit coupling.", "Within 0.3 eV of their bottom, the conduction bands have minima at the zone-boundary point k = (0, 0, 0.5) (one valley). Here k is in the reciprocal axes of the conventional cell. Valleys with a barrier of under 15 meV between them count as one. Where two bands cross, the interpolation can make the crossing look like a valley.", "The sums count the calculated bands' states within 1.2 eV of the band edges, with BoltzTraP2's limit on the Fermi function's argument (fd._FD_XMAX) set to 60. For the second set, our script finds the mean squared velocity at each energy in bins of 0.005 meV, on up to eight randomly shifted k-meshes.", "BoltzTraP2 interpolated the bands from 1,394 k-points that symmetry leaves distinct, and misses further points near the edges by about 1 meV. The crystal's lattice planes lie up to 9.9 Å apart, so each k-point near a band edge was put on a line of 12 across the zone, at right angles to those planes. As a check, the sums were repeated with lines of half as many, and with a Fourier series that is smoother from one line to the next, each time with other random shifts. That changes the given tables of Seebeck coefficients and conductivities by 2% or less, with a coefficient's size taken as at least 86 μV/K and at most 500.", "The undoped values hang on the gap, and the coefficient above all on the assumption that electrons and holes have the same relaxation time. At 600 K they hold only for a perfect crystal, since a real one's defects can outnumber so few carriers. At 300 K so few carriers cross the gap that they aren't given.", "The values without an axis are for grains of all orientations side by side. In so low a symmetry the axes are the conductivity's principal ones, which are found anew at each doping and temperature. It can conduct under 5% as well along the third as it does at best, so the coefficient there is of little use, and a few carriers of the other sign can set it."]}, "run_times": {"this_property": ["r²SCAN single point, 2 runs (10 atoms): 8 s (36 k-points) and 15 s (150 k-points) on 4 vCPUs (AMD EPYC).", "r²SCAN single point with band energies (10 atoms, 36 k-points, bands at 102 k-points): 10 s on 16 vCPUs (AMD EPYC).", "r²SCAN single point with band energies, 3 runs (10 atoms, 36 k-points): from 11 s (bands at 20 k-points) to 14 s (bands at 35 k-points) on 4 vCPUs (AMD EPYC), summing to 39 s.", "r²SCAN+SOC single point with band energies, 3 runs (10 atoms, 36 k-points): from 12 s (bands at 48 k-points) to 83 s (bands at 262 k-points) on 16 vCPUs (AMD EPYC), summing to 2.2 min.", "r²SCAN+SOC single point with band energies, 4 runs (10 atoms, 36 k-points): from 92 s to 5.6 min (both of those: bands at 218 k-points) on 16 vCPUs (Intel Xeon), summing to 11 min.", "BoltzTraP2, band interpolation and Boltzmann transport, 3 runs (10 atoms, 12 bands): from 19 s (1,178 irreducible k-points) to 23 s (1,394 irreducible k-points) on 4 vCPUs (Intel Xeon), summing to 61 s.", "BoltzTraP2, band interpolation and search for valleys (10 atoms, 12 bands, 527 irreducible k-points): 5 s on 4 vCPUs (AMD EPYC).", "Together these used 3.7 vCPU-hours."]}}